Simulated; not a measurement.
{"formula": "Na2Ti(OH)6", "space_group": "R-3", "property": "relaxed structure and formation energy", "method": {"name": "r²SCAN+rVV10", "program": "dft", "known_error": "On layered crystals in our tests, it missed measured formation enthalpies by 0.08 eV per atom and volumes by 1.9% on average. Its competing phases and elements may have used any of our builds. Put on one zero, their energies agreed within 0.13 meV per atom in nine of ten, but about one magnetic run in fifty ended in another state."}, "notes": ["DFT took every step of the relaxation. No distortion of lower symmetry was looked for, except any that an order of spins or orbitals brings, so the crystal may be unstable against one.", "The hull is built from a list of measured and predicted phases of these elements, in the same method. Most of those were relaxed by a learned potential and then loosely by DFT, which in a few left the potential's cell as it was.", "In our tests the cohesive energies of 22 transition metals missed by 0.4 eV per atom on average, and a compound carries its elements' errors in proportion.", "The formation energy leaves out zero-point energy, which matters with so much hydrogen.", "Our list of phases has no other structure of this formula, so none was compared.", "In a wide-gap oxide of Ti, V, Nb, Ta, Mo or W, the gap in r²SCAN+rVV10 is typically 0 to 15% below the measured edge of absorption, by our tests."], "caution": "Some of these results are doubtful; see the notes after them.", "structure": {"cell": {"a": 5.744, "c": 13.805}, "sites": [["Na", "6c", 0, 0, 0.3311], ["Ti", "3a", 0, 0, 0], ["O", "18f", -0.004, 0.2812, 0.9192], ["H", "18f", 0.0495, 0.772, 0.1476]], "relaxed_in": "r²SCAN+rVV10", "before_relaxation": {"source": "a calculated one from the Open Quantum Materials Database", "space_group": "R-3", "cell": {"a": 5.709, "c": 13.646}, "sites": [["Na", "6c", 0, 0, 0.336], ["Ti", "3a", 0, 0, 0], ["O", "18f", 0.0035, 0.2885, 0.9176], ["H", "18f", 0.0321, 0.7609, 0.1518]]}}, "values": {"formation_energy_eV_per_atom": -1.713, "energy_above_hull_meV_per_atom": 21, "cohesive_energy_eV_per_atom": 4.27, "band_gap_eV": 3.78, "gap_is_direct": false, "least_direct_gap_eV": 3.83, "density_g_per_cm3": 2.47, "volume_Å3_per_atom": 8.77, "magnetic_order": "none", "dimensions_of_bonding": 2, "is_polar": false, "nearest_neighbours_Å": {"O–H": 0.97, "Ti–O": 1.97, "Na–O": 2.35}, "neighbours": {"Na": "6 O at 2.35 Å [NaO₆ octahedron, angles 72 to 100°]", "Ti": "6 O at 1.97 Å [TiO₆ octahedron]", "O": "1 H at 0.97 Å, 1 Ti at 1.97 Å and 2 Na at 2.35 Å", "H": "1 O at 0.97 Å, facing 1 O at 2.30 Å (O–H···O 145°)"}, "shortest_distances_of_other_pairs_Å": {"Na–Ti": 3.32, "Na–Na": 3.32}, "lowest_mixture_of_other_formulas": [{"formula": "Na2(OH)2·7H2O", "space_group": "P2_1/c", "share_of_atoms": 0.675, "formation_energy_eV_per_atom": -1.181, "structure_is_from": "the Materials Project"}, {"formula": "Na8Ti5O14", "space_group": "P-1", "share_of_atoms": 0.203, "formation_energy_eV_per_atom": -2.794, "structure_is_from": "the Materials Project"}, {"formula": "Na4Ti5O12", "space_group": "P-3", "share_of_atoms": 0.122, "formation_energy_eV_per_atom": -3.029, "structure_is_from": "the Materials Project"}], "energy_above_that_mixture_meV_per_atom": 21}, "notes_on_the_results": {"notes": ["Through its 6 O, Na shares edges with 3 Na and 3 Ti. Through its 6 O, Ti shares edges with 6 Na.", "The strongest bonds, judged by their lengths, form layers, and the shortest contact between those is H–H at 2.07 Å. Between atoms other than H it is O–O at 2.94 Å.", "Started from a learned potential's guess instead, DFT relaxes the crystal into another form, which isn't clearly lower.", "The formation energy is relative to bcc Na, ω-Ti (lower in r²SCAN+rVV10 than its usual form), O₂ molecules and H₂ molecules.", "No moments survive from a start with parallel spins.", "The band gap is indirect, from a point near k = (0.58, −0.5, 0.33) to the zone-boundary point k = (0, 0, 1.5). The least direct gap lies at a point near k = (0.22, 0.42, 0.89). Here k is in the reciprocal axes of the conventional cell."]}, "run_times": {"relaxation_and_ground_state": ["The learned potential PET-MAD, first guess at the structure, which DFT may not use (15 atoms): 15 s on 4 vCPUs (Intel Xeon).", "r²SCAN+rVV10 single point, 2 runs (15 atoms, 4×4×4 k-mesh, spin-polarised): 8 to 14 s each on 4 vCPUs (Intel Xeon).", "r²SCAN+rVV10 relaxation, 6 runs (15 atoms): from 7 s (7×7×7 k-mesh, 2 steps) to 10 s (4×4×4 k-mesh, 11 steps) on 16 vCPUs (Intel Xeon), summing to 50 s.", "r²SCAN+rVV10 single point with band energies, 2 runs (15 atoms, 4×4×4 k-mesh): 6 s (bands at 90 k-points) and 6 s (bands at 64 k-points) on 16 vCPUs (Intel Xeon).", "Together these used 19 vCPU-minutes."]}}